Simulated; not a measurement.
{"formula": "Zn2MnBr6", "space_group": "Ibam", "property": "refractive index and optical absorption", "method": {"name": "r²SCAN+U+rVV10 by independent particles, moved to HSE06's gap, without excitons, local fields, phonons or spin–orbit coupling", "program": "dft", "known_error": "We have no test on magnets, and in our tests on 54 other crystals with direct gaps over 1.2 eV, it missed the refractive index measured below the gap by 3% on average."}, "notes": ["In a magnet one shift for all transitions is crude, and those within an ion's own shell, which colour many such crystals, are missing.", "The onsets share the error of HSE06's gap. We have no test on such salts of divalent manganese, and in our tests on ten ionic halides without moments, to which it gave 4 to 6 eV, HSE06 was 1.1 to 2.6 eV narrower than the measured band gap.", "The remaining notes are on the crystal's structure and ground state.", "In our tests on five chlorides and bromides, the gap in r²SCAN with a U was up to 1.5 eV too narrow.", "r²SCAN+U+rVV10 can choose the wrong magnetic order, or give one to a crystal that really has none."], "caution": "The crystal's structure or ground state is in some doubt; see the notes after the results.", "structure": {"cell": {"a": 6.441, "b": 13.471, "c": 12.701}, "sites": [["Zn", "8j", 0.1168, 0.1787, 0], ["Mn", "4a", 0, 0, 0.25], ["Br", "8j", 0.247, 0.3485, 0], ["Br", "16k", 0.2366, 0.3922, 0.3428]], "relaxed_in": "r²SCAN+U+rVV10 (U = 1.7 eV on Mn)", "starting_structure": "a calculated one from the Alexandria database"}, "values": {"refractive_index_at_long_wavelengths": 1.84, "electronic_permittivity": 3.39, "refractive_index_at_589_nm": 1.88, "refractive_index_at_589_nm_by_polarisation": {"along a": 1.91, "along b": 1.87, "along c": 1.87}, "birefringence_at_long_wavelengths": 0.039, "birefringence_at_589_nm": 0.041, "abbe_number": 29, "onset_of_direct_absorption_at_1_per_μm_eV": 4.66, "onset_above_band_gap_eV": 0.07, "onset_of_direct_absorption_at_10_per_μm_eV": 5.2, "direct_absorption_at_589_nm_per_μm": 0, "efficiency_of_an_ideal_solar_cell_0.5_μm_thick_by_direct_absorption_percent": 0.0}, "ground_state": {"method": "r²SCAN+U+rVV10", "program": "dft", "energy_above_hull_meV_per_atom": 50, "magnetic_order": "antiferromagnetic"}, "notes_on_the_results": {"notes": ["Every transition is moved up by 0.73 eV, which makes the least direct gap 4.59 eV, as in HSE06. That is also its band gap.", "The transition across r²SCAN+U+rVV10's least direct gap, at Γ, is allowed: its Kane energy 2|p|²/m is 1.85 eV, as a mean over polarisations (0.00 along a, 0.00 along b and 5.5 along c). Another strong transition lies only 0.12 eV higher, and isn't counted.", "Some polarisation reaches 1 per μm at 4.60 eV, and at 4.74 eV all of them do, a spread of 0.14 eV. By axis, it is first reached at 4.74 eV along a, 4.68 eV along b and 4.60 eV along c.", "Up to 12 eV, the mean ε₂, smoothed by 0.1 eV, has peaks of 3.4 at 6.5 eV and 5.1 at 9.4 eV.", "The remaining notes are on the crystal's structure and ground state.", "The crystal's relaxation moved far from the starting structure.", "The crystal's relaxation began in space group C2/c with 18 atoms in the primitive cell, and ended within 0.03 Å of the higher symmetry of space group Ibam."]}, "run_times": {"this_property": ["HSE06 single point with band energies (18 atoms, 12 k-points, bands at 3 k-points, spin-polarised): 98 s on 16 vCPUs (Intel Xeon).", "r²SCAN+U+rVV10 single point with independent-particle optics (18 atoms, 80 k-points, 20-point k-mesh for the optics, 187 bands, k·p interpolation between the k-points, spin-polarised): 2.0 min on 16 vCPUs (Intel Xeon).", "r²SCAN+U+rVV10 single point with independent-particle optics (18 atoms, 80 k-points, 1 k-point for the optics, 57 empty bands, spin-polarised): 2.2 min on 16 vCPUs (Intel Xeon).", "Together these used 94 vCPU-minutes."]}}